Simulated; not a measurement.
{"material": "Au(111) on Mo₅Si₃(101) (W₅Si₃ structure)", "family": "metal films on silicides and a germanide", "design": {"metal": "Au(111)", "substrate": "Mo5Si3(101)"}, "interface": "Au(111) on Mo₅Si₃(101) (W₅Si₃ structure)", "metal_structure": "fcc", "model": "A clean film on a clean face, at 0 K. It is strained to a common cell with at least six of its atoms to a layer, and never to a smaller one or a multiple of that, even where the two lattices match, so it usually meets the face at many different sites. The work of adhesion is the work to part them, or twice the metal's surface energy if that is less. The contact angle follows from it by the Young–Dupré equation.", "method": "r²SCAN+rVV10 with PAW at 450 eV, in the DFT code. The learned potential PET-MAD searched for the face's reconstruction and the film's placing, and DFT relaxed the lowest that it found, with the ceramic's lower half held and the film's outer layers rigid. There is no dipole correction. Each material's crystal and surface energy, and an insulator's band edges, were calculated once beforehand, and aren't among this design's timed runs.", "check_against_measurements": {"summary": "No measurement of wetting was found for these crystals, so the values are unchecked. On insulating oxides and halides, the same method's changes were 0.73 J/m² off, against 0.84 for predicting none.", "properties": {}}, "known_limit": "The work to part is the strained film's, while the metal's surface energy is the unstrained one. The contact angle, the cap on the work of adhesion and any interface energy therefore mix the two, and may be biased where the strain changes the film's area by over 5%, as it does in this cell. The size of that bias wasn't calculated.", "work_of_adhesion_J_per_m2": 2.45, "work_to_part_J_per_m2": 2.88, "work_to_part_before_sides_relax_J_per_m2": 3.53, "work_to_part_by_PET_MAD_J_per_m2": 2.13, "given_back_as_sides_relax_J_per_m2": {"film": 0.45, "ceramic": 0.2}, "contact_angle_degrees": 0, "metal_surface_energy_J_per_m2": 1.22, "ceramic_surface_energy_mean_of_both_faces_J_per_m2": 2.74, "first_layer_above_highest_ceramic_atom_angstrom": 1.9, "first_layer_to_nearest_ceramic_atom": {"Au–Mo": {"least_angstrom": 2.72, "mean_angstrom": 2.93, "film_atoms": 8, "film_atoms_near_the_least": 7, "near_means_within_angstrom": 0.35}, "Au–Si": {"least_angstrom": 2.43, "mean_angstrom": 3.1, "film_atoms": 8, "film_atoms_near_the_least": 4, "near_means_within_angstrom": 0.35}}, "in_the_top_angstrom_of_a_cell_of_the_bare_face": "4 Mo and 3 Si", "area_angstrom2": 52.0, "film_principal_strains": [-0.0416, -0.0693], "angle_as_laid_between_film_shortest_in_plane_bond_and_face_shortest_repeat_degrees": 19.0, "k_mesh": [4, 4, 1], "crystals": ["Mo₅Si₃ is indexed in I4/mcm, with a = 9.626 Å, c = 4.884 Å, as DFT relaxed it. It started from the Crystallography Open Database's entry 1537674, which PET-MAD relaxed first."], "structure_relaxed_by_PET_MAD": {"cell_angstrom": [[-0.825, 7.184, 0.0], [-7.231, 0.0, 0.0], [0.0, 0.0, 28.611]], "elements": ["Mo", "Si", "Mo", "Mo", "Si", "Mo", "Si", "Mo", "Mo", "Si", "Mo", "Mo", "Si", "Mo", "Si", "Mo", "Mo", "Si", "Mo", "Mo", "Si", "Mo", "Si", "Mo", "Mo", "Si", "Mo", "Mo", "Si", "Mo", "Si", "Mo", "Au", "Au", "Au", "Au", "Au", "Au", "Au", "Au", "Au", "Au", "Au", "Au", "Au", "Au", "Au", "Au", "Au", "Au", "Au", "Au", "Au", "Au", "Au", "Au", "Au", "Au", "Au", "Au", "Au", "Au", "Au", "Au"], "positions_angstrom": [[-7.017, 2.797, 5.5], [-3.649, 5.387, 5.701], [-1.574, 6.907, 6.023], [-6.172, 5.315, 5.846], [-2.145, 1.884, 5.702], [-4.429, 2.996, 6.24], [-5.647, 0.743, 6.118], [-1.568, 4.274, 6.687], [-3.411, 0.226, 7.247], [-6.493, 3.684, 7.829], [-0.509, 1.484, 7.934], [-6.899, 6.184, 8.036], [-2.848, 2.569, 8.097], [-4.238, 4.809, 8.265], [-2.25, 6.298, 8.513], [-5.225, 1.771, 8.852], [-1.357, 4.125, 9.491], [-5.161, 6.787, 9.93], [-2.32, 1.104, 10.118], [-7.742, 6.941, 10.344], [-3.739, 3.329, 10.263], [-6.03, 4.411, 10.389], [-7.303, 2.238, 10.629], [-3.177, 5.725, 11.115], [-5.043, 1.64, 11.691], [-0.815, 5.09, 11.969], [-2.157, 2.889, 12.093], [-0.466, 0.572, 12.692], [-4.442, 3.996, 12.589], [-5.812, 6.149, 12.534], [-2.992, 0.508, 12.769], [-6.849, 3.13, 13.111], [-9.429, 5.118, 13.966], [-11.402, 6.695, 15.186], [-6.702, 5.387, 15.056], [-10.019, 9.382, 14.717], [-13.598, 8.206, 14.4], [-8.639, 7.188, 15.769], [-12.533, 10.833, 15.024], [-7.729, 10.016, 16.107], [-7.507, 5.321, 17.907], [-9.657, 7.168, 18.326], [-12.189, 6.329, 17.985], [-9.372, 9.953, 18.304], [-11.699, 8.918, 16.968], [-7.012, 8.147, 18.173], [-10.866, 11.87, 16.923], [-13.308, 10.791, 18.259], [-6.046, 5.108, 20.744], [-8.06, 6.904, 20.744], [-10.669, 6.006, 20.744], [-7.465, 9.598, 20.744], [-10.074, 8.7, 20.744], [-12.683, 7.802, 20.744], [-9.479, 11.394, 20.744], [-12.088, 10.496, 20.744], [-9.128, 5.707, 23.111], [-11.142, 7.503, 23.111], [-6.519, 6.605, 23.111], [-10.547, 10.197, 23.111], [-13.156, 9.299, 23.111], [-8.533, 8.401, 23.111], [-12.561, 11.993, 23.111], [-7.938, 11.095, 23.111]]}, "structure_relaxed_by_DFT": {"cell_angstrom": [[-0.825, 7.184, 0.0], [-7.231, 0.0, 0.0], [0.0, 0.0, 28.611]], "elements": ["Mo", "Si", "Mo", "Mo", "Si", "Mo", "Si", "Mo", "Mo", "Si", "Mo", "Mo", "Si", "Mo", "Si", "Mo", "Mo", "Si", "Mo", "Mo", "Si", "Mo", "Si", "Mo", "Mo", "Si", "Mo", "Mo", "Si", "Mo", "Si", "Mo", "Au", "Au", "Au", "Au", "Au", "Au", "Au", "Au", "Au", "Au", "Au", "Au", "Au", "Au", "Au", "Au", "Au", "Au", "Au", "Au", "Au", "Au", "Au", "Au", "Au", "Au", "Au", "Au", "Au", "Au", "Au", "Au"], "positions_angstrom": [[-7.017, 2.797, 5.5], [-3.649, 5.387, 5.701], [-1.574, 6.907, 6.023], [-6.172, 5.315, 5.846], [-2.145, 1.884, 5.702], [-4.429, 2.996, 6.24], [-5.647, 0.743, 6.118], [-1.568, 4.274, 6.687], [-3.411, 0.226, 7.247], [-6.493, 3.684, 7.829], [-0.509, 1.484, 7.934], [-6.899, 6.184, 8.036], [-2.848, 2.569, 8.097], [-4.238, 4.809, 8.265], [-2.25, 6.298, 8.513], [-5.225, 1.771, 8.852], [-1.37, 4.127, 9.496], [-5.194, 6.761, 9.887], [-2.363, 1.06, 10.105], [-7.753, 6.921, 10.361], [-3.748, 3.307, 10.26], [-6.056, 4.367, 10.371], [-7.355, 2.219, 10.627], [-3.217, 5.692, 11.132], [-5.078, 1.618, 11.664], [-0.842, 5.072, 11.979], [-2.17, 2.884, 12.098], [-0.467, 0.584, 12.712], [-4.451, 3.959, 12.568], [-5.8, 6.137, 12.45], [-2.989, 0.504, 12.768], [-6.831, 3.138, 13.1], [-9.335, 5.041, 14.068], [-11.33, 6.693, 15.164], [-6.6, 5.405, 15.03], [-10.061, 9.382, 14.726], [-13.525, 8.191, 14.37], [-8.571, 7.215, 15.655], [-12.514, 10.812, 14.978], [-7.726, 10.01, 15.986], [-7.529, 5.318, 17.778], [-9.659, 7.16, 18.168], [-12.214, 6.328, 17.939], [-9.365, 9.933, 18.144], [-11.721, 8.89, 16.933], [-7.04, 8.142, 18.032], [-10.92, 11.855, 16.928], [-13.336, 10.782, 18.119], [-6.042, 5.106, 20.532], [-8.056, 6.902, 20.532], [-10.664, 6.004, 20.532], [-7.461, 9.597, 20.532], [-10.07, 8.698, 20.532], [-12.678, 7.8, 20.532], [-9.475, 11.393, 20.532], [-12.084, 10.495, 20.532], [-9.123, 5.705, 22.899], [-11.137, 7.501, 22.899], [-6.515, 6.603, 22.899], [-10.543, 10.195, 22.899], [-13.151, 9.297, 22.899], [-8.529, 8.399, 22.899], [-12.557, 11.991, 22.899], [-7.934, 11.093, 22.899]]}, "work_of_adhesion_is_capped": "The calculated work to part is larger than the metal's own work of cohesion, so the work of adhesion is the latter. The work to part is the interface's, and a margin of under about 0.1 J/m² doesn't settle which would break first.", "notes_on_the_results": {"warnings": ["The ceramic's top, from which the height is taken, is at its highest Mo, and 0.23 Å above the bare face's. Of the atoms in its outer 1 Å, 3 of 4 Mo have risen by 0.10 to 0.23 Å and 2 of 3 Si have sunk by 0.10 to 0.27 Å. The rest have kept their heights within 0.1 Å.", "In every placing that PET-MAD tried, some atom left its layer, so this interface is not abrupt."]}, "run_times": ["search of a film's placings with PET-MAD (64 atoms): 91 s on 16 vCPUs (AMD EPYC).", "r²SCAN+rVV10 relaxation of a slab, 5 runs (32 to 64 atoms): 41 to 615 s each on 16 vCPUs (AMD EPYC)."]}